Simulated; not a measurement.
{"material": "amorphous GeO₂", "defect": "P in place of Ge", "method": "These results are calculated by density functional theory, in the hybrid HSE06 unless a key names another functional. The film is modelled by 6 periodic cells, with no surface, which were chosen from 11 for a low energy and a wide gap. First the learned potential PET-MAD-S 1.6 quenched them from the melt at about 60 K/ps, with springs to keep hot anions from pairing. r²SCAN then aged each by keeping whichever of over 100 local disturbances lowered it, and r²SCAN+rVV10 relaxed it to zero stress. Plain r²SCAN then relaxed its atoms once more. Each site is a random Ge atom of a cell. The film only relaxes about the defect, and isn't melted or annealed with it, so an impurity that was there during growth may be bonded otherwise. Our plane-wave PAW DFT code relaxed each charge at fixed volume and spin, first in r²SCAN (500 eV) from distorted starts and from the neighbouring charges' structures, and then in HSE06 (450 eV) from the best of those, at the k-point (¼, ¼, ¼), with Γ too for the band edges. Spin–orbit coupling and zero-point motion are left out. Charged cells have Kumagai and Oba's correction, and vertical levels that of Gake et al., both in our own code, with the film's dielectric constants from perturbation theory in r²SCAN, at Γ in one to three of its cells.", "known_error": "In our tests, mostly on vacancies, H and main-group guests in oxides and nitrides, a site's thermodynamic level in HSE06 moved by 0.05 eV in VASP at the same structures (root mean square), by 0.2 in a cell four times as large, and by 0.2 with 60% more starts, which moved a mean of six sites by 0.1. Most hardly moved, and a few by 1 eV or more. Those starts moved HSE06's vertical levels by 0.4 eV, and formation energies in both HSE06 and r²SCAN by 0.2, apart from two sites in Si₃N₄. Where we compared them, HSE06's gaps of such cells lay from about 1.5 eV under measured ones (SiO₂ and AlN) to about 1 over (Nb₂O₅), so whether a level near an edge is in a real film's gap isn't settled.", "check_against_measurements": "In HSE06, eleven vertical levels in amorphous oxides were 0.9 eV from measured absorption, photoemission and detrapping energies (root mean square), which misses our bar of 0.6, though an absorption also has the attraction that these leave out. The error in a change was 1.2 eV, against 2.1 for predicting none. HSE06's thermodynamic levels in two silicate glasses failed against redox potentials in melts: under 80% of pairs were in order, and changes were worse than predicting none. A melt compensates each charge and these cells don't, and the errors follow the defect's charge, by about 1 eV for each unit.", "definitions": "A level is the Fermi level at which two relaxed charges are equal in energy, whatever barrier lies between them. A vertical level keeps the atoms of its first charge, and has no attraction between electron and hole. Each method's edges are its own highest filled and lowest empty levels of the same cell with nothing added. They can be tail states, and they and the film's own traps can lie on the miscoordinated atoms that a fast quench leaves. U is the level at which a charge gains an electron less that at which it loses one. It is given only at sites where every carrier is on or beside the defect, and the spin on the P changes in both steps with no bond between anions made or broken, so its mean needn't be the difference of the mean levels. A carrier counts as spread if under about half of it lies in a sphere of 15 atoms' volume. So small a cell can't hold a shallow, hydrogen-like state. A state with no unpaired electron is spin-restricted. Each method has its own state of each charge, which is the lowest that it found, except that one with a spread carrier has to be 0.7 eV lower to count, and one with a carrier trapped elsewhere 0.5 eV. Charges that weren't tried can be lower, as the film itself can trap further carriers. A bond is any contact within 0.45 Å of the covalent radii's sum that no third atom bridges at over 80°. Formation energies have the Fermi level at the method's own valence edge, and exchange atoms with black P and Ge. They leave out what the glass itself gained, where undoing the defect shows a gain. If the P held all the change, its formal valence would be the charge plus 4. An atom's spin or share is that in its Voronoi cell.", "charges_tried": ["+1", "0", "−1"], "site": "1 of 6", "place_angstrom": [8.16, 3.76, 5.12], "bonds_of_the_Ge_that_was_there_in_r2scan": "O at 1.73, O at 1.75, O at 1.75, O at 1.76 Å", "the_host_cells_atoms_by_number_of_bonds_in_r2scan": {"Ge": {"4": 36}, "O": {"2": 72}}, "structure_before_relaxing_made_from_the_r2scan_host": {"lattice_angstrom": [[11.444, -0.068, -0.373], [-0.068, 12.42, 0.459], [-0.373, 0.459, 12.699]], "positions_angstrom": {"Ge1": [3.76, 1.46, 8.54], "Ge2": [0.64, 10.19, 10.14], "Ge3": [9.76, 11.11, 5.65], "Ge4": [7.08, 12.01, 9.67], "Ge5": [5.91, 4.74, 8.58], "Ge6": [6.96, 0.12, 1.42], "Ge7": [3.32, 8.8, 7.38], "Ge8": [0.88, 7.41, 3.14], "Ge9": [10.49, 8.45, 7.55], "Ge10": [5.76, 1.45, 11.22], "Ge11": [6.03, 5.96, 5.7], "Ge12": [4.54, 4.21, 11.34], "Ge13": [0.27, 11.69, 3.42], "Ge14": [1.44, 3.83, 12.11], "Ge15": [4.86, 7.42, 12.42], "Ge16": [2.68, 9.98, 2.54], "Ge17": [5.54, 9.24, 9.69], "Ge18": [11.09, 4.19, 6.23], "Ge19": [-0.17, 1.21, 6.78], "Ge20": [9.24, 10.26, 10.93], "Ge21": [9.39, 7.96, 2.38], "Ge22": [6.57, 2.08, 7.36], "Ge23": [7.41, 10.18, 3.67], "Ge24": [11.04, 1.77, 0.88], "Ge25": [1.26, 6.89, 6.11], "Ge26": [7.54, 7.35, 8.1], "Ge27": [8.21, 2.91, 2.11], "Ge28": [0.89, 6.27, 0.23], "Ge29": [9.81, 11.58, 0.73], "Ge30": [2.2, 9.34, 12.5], "Ge31": [4.9, 8.51, 4.62], "Ge32": [7.41, 5.89, 1.35], "Ge33": [0.74, 2.91, 9.08], "Ge34": [9.13, 7.42, 12.09], "Ge35": [1.94, 11.64, 7.79], "O36": [2.0, 11.35, 3.38], "O37": [0.73, 11.54, 9.04], "O38": [10.75, 7.72, 3.42], "O39": [8.85, 8.56, 10.79], "O40": [8.56, 11.0, 12.35], "O41": [9.99, 7.98, 0.74], "O42": [-0.13, 2.69, 5.87], "O43": [2.2, 10.05, 10.9], "O44": [10.34, 1.03, 12.32], "O45": [4.0, 8.82, 8.98], "O46": [7.2, 0.84, 10.44], "O47": [-0.19, 7.68, 6.62], "O48": [9.27, 7.39, 8.2], "O49": [3.12, 3.36, 11.92], "O50": [4.82, 2.18, 7.36], "O51": [8.93, 3.19, 3.67], "O52": [0.53, 3.16, 10.78], "O53": [8.59, 9.48, 2.59], "O54": [8.43, 6.52, 2.62], "O55": [9.79, 12.65, 6.44], "O56": [5.65, 8.4, 11.22], "O57": [6.99, 0.42, 7.7], "O58": [0.75, 5.27, 5.72], "O59": [0.22, 4.37, 8.26], "O60": [11.0, 10.74, 1.7], "O61": [6.97, 1.68, 2.2], "O62": [11.59, 8.7, 8.89], "O63": [5.23, 5.09, 7.0], "O64": [6.9, 4.88, 4.66], "O65": [10.4, 6.26, 11.86], "O66": [4.81, 5.71, 12.12], "O67": [1.22, 12.79, 6.71], "O68": [9.61, 2.77, 1.06], "O69": [6.83, 8.86, 8.59], "O70": [6.88, 6.09, 9.13], "O71": [2.57, 7.23, 7.22], "O72": [4.83, 6.77, 4.71], "O73": [4.55, 9.16, 6.2], "O74": [8.69, -0.15, 1.33], "O75": [0.0, 0.98, 2.76], "O76": [1.9, 7.39, 4.55], "O77": [6.58, 8.83, 4.34], "O78": [4.05, 9.3, 3.34], "O79": [2.1, 10.03, 7.13], "O80": [0.99, 2.8, 0.84], "O81": [7.37, 2.39, 5.86], "O82": [7.71, 6.5, 12.42], "O83": [2.35, 2.47, 8.58], "O84": [0.73, 8.37, 12.38], "O85": [6.99, 3.35, 8.51], "O86": [9.37, 4.56, 6.12], "O87": [4.39, 1.25, 10.16], "O88": [9.79, 9.9, 6.9], "O89": [6.29, 11.24, 2.87], "O90": [8.56, 11.1, 9.56], "O91": [7.15, 7.08, 6.42], "O92": [11.1, 10.93, 4.53], "O93": [5.89, 3.14, 11.66], "O94": [1.48, 8.75, 2.23], "O95": [4.52, 4.48, 9.6], "O96": [3.01, 10.24, 0.84], "O97": [10.94, 10.61, 10.99], "O98": [3.29, 8.02, 12.79], "O99": [8.21, 11.12, 4.89], "O100": [0.92, 6.08, 1.99], "O101": [5.96, 0.07, 0.0], "O102": [3.44, 12.25, 8.41], "O103": [5.73, 10.94, 10.03], "O104": [7.15, 4.21, 1.62], "O105": [1.58, 5.57, 12.19], "O106": [-0.32, 1.65, 8.48], "O107": [6.05, 6.98, 1.27], "P108": [8.16, 3.76, 5.12]}}, "gap_in_hse06_ev": 5.41, "gap_in_r2scan_ev": 4.13, "levels": [{"charges": "+1/0", "above_valence_edge_in_hse06_ev": 4.89, "below_conduction_edge_in_hse06_ev": 0.52, "above_valence_edge_in_r2scan_ev": 3.9, "notes_on_hse06": ["Here a carrier lies mainly on the film's atoms beyond the defect's first neighbours at charge 0, in a trap that the film has anyway or that the defect made."]}, {"charges": "0/−1", "above_valence_edge_in_hse06_ev": 4.76, "below_conduction_edge_in_hse06_ev": 0.65, "above_valence_edge_in_r2scan_ev": 3.83, "notes_on_hse06": ["Here a carrier lies mainly on the film's atoms beyond the defect's first neighbours at charge 0 and −1, in a trap that the film has anyway or that the defect made."]}, {"charges": "+1/−1", "above_valence_edge_in_hse06_ev": 4.82, "below_conduction_edge_in_hse06_ev": 0.58, "above_valence_edge_in_r2scan_ev": 3.86, "notes_on_hse06": ["Here a carrier lies mainly on the film's atoms beyond the defect's first neighbours at charge −1, in a trap that the film has anyway or that the defect made."]}], "states_in_hse06": [{"charge": "+1", "unpaired_electrons": 0, "lowest_of_the_charges_tried_at_fermi_levels": "below 4.82 eV", "formation_energy_in_r2scan_ev": -4.24, "correction_included_in_hse06_ev": 0.24, "bonds_of_the_added_P": "O at 1.52, O at 1.53, O at 1.54, O at 1.54 Å", "unpaired_electrons_tried_in_either_method": [0], "starts": {"HSE06": 1, "r²SCAN": 8}, "largest_force_ev_per_angstrom": 0.018, "relaxed_positions_of_atoms_that_moved_over_0.15_angstrom": {"O38": [10.75, 7.55, 3.43], "O44": [10.27, 1.16, 12.37], "O47": [-0.21, 7.82, 6.55], "O51": [8.69, 3.14, 3.87], "O58": [0.51, 5.32, 5.72], "O59": [0.07, 4.31, 8.25], "O64": [7.06, 4.73, 4.83], "O68": [9.64, 2.84, 1.31], "O72": [5.01, 6.65, 4.6], "O73": [4.58, 8.87, 6.23], "O86": [9.22, 4.28, 6.04], "O91": [7.27, 7.0, 6.42]}}, {"charge": "0", "unpaired_electrons": 1, "carriers": "some trapped elsewhere in the film", "formation_energy_in_r2scan_ev": -0.34, "bonds_of_the_added_P": "O at 1.48, O at 1.55, O at 1.57, O at 1.57 Å", "atoms_with_most_spin": [{"atom": "Ge18", "spin": 0.54, "from_the_added_atom_angstrom": 3.6, "bonds": "O at 1.78, O at 1.80, O at 1.82 Å"}, {"atom": "O58", "spin": 0.15, "from_the_added_atom_angstrom": 5.1, "bonds": "Ge at 1.72, Ge at 1.82 Å"}], "other_minima": [{"uncorrected_energy_over_this_in_hse06_ev": 1.33, "unpaired_electrons": 1, "carriers": "on or beside the defect"}], "unpaired_electrons_tried_in_either_method": [1], "starts": {"HSE06": 2, "r²SCAN": 13}, "largest_force_ev_per_angstrom": 0.022, "relaxed_positions_of_atoms_that_moved_over_0.15_angstrom": {"Ge1": [3.62, 1.46, 8.63], "Ge7": [3.41, 8.91, 7.3], "Ge9": [10.58, 8.32, 7.48], "Ge22": [6.39, 2.03, 7.32], "Ge24": [11.03, 1.89, 1.01], "Ge25": [1.47, 6.75, 6.16], "Ge27": [8.08, 2.94, 2.21], "O37": [0.61, 11.4, 8.88], "O38": [10.73, 7.55, 3.46], "O42": [-0.25, 2.76, 5.95], "O44": [10.25, 1.23, 12.41], "O45": [4.05, 8.97, 8.91], "O47": [-0.04, 7.47, 6.65], "O50": [4.65, 2.1, 7.37], "O51": [8.51, 3.14, 3.92], "O58": [1.25, 5.05, 6.04], "O59": [0.03, 4.34, 8.38], "O60": [11.06, 10.89, 1.65], "O64": [6.75, 4.69, 4.68], "O68": [9.62, 2.88, 1.39], "O71": [2.75, 7.31, 7.19], "O79": [2.19, 10.12, 6.99], "O80": [0.94, 2.94, 0.91], "O81": [6.91, 2.41, 5.68], "O83": [2.29, 2.55, 8.73], "O85": [6.86, 3.27, 8.47], "O86": [8.69, 4.13, 6.24], "O88": [9.9, 9.75, 6.77], "O94": [1.35, 8.84, 2.39], "O98": [3.3, 8.04, 12.64], "O102": [3.28, 12.24, 8.56], "P108": [7.78, 3.62, 5.19]}}, {"charge": "−1", "unpaired_electrons": 0, "carriers": "some trapped elsewhere in the film", "lowest_of_the_charges_tried_at_fermi_levels": "above 4.82 eV", "formation_energy_in_r2scan_ev": 3.49, "correction_included_in_hse06_ev": 0.47, "bonds_of_the_added_P": "O at 1.46, O at 1.55, O at 1.58, O at 1.58 Å", "trapped_pairs": [{"what": "a pair of electrons", "mainly_on": [{"atom": "Ge18", "share": 0.52, "from_the_added_atom_angstrom": 3.8, "bonds": "O at 1.89, O at 1.89, O at 1.94 Å"}, {"atom": "O58", "share": 0.17, "from_the_added_atom_angstrom": 5.7, "bonds": "Ge at 1.69, Ge at 1.94 Å"}]}], "other_minima": [{"uncorrected_energy_over_this_in_hse06_ev": 0.75, "unpaired_electrons": 0, "carriers": "on or beside the defect"}], "unpaired_electrons_tried_in_either_method": [0, 2], "starts": {"HSE06": 2, "r²SCAN": 21}, "largest_force_ev_per_angstrom": 0.039, "relaxed_positions_of_atoms_that_moved_over_0.15_angstrom": {"Ge1": [3.51, 1.45, 8.72], "Ge2": [0.56, 10.02, 9.99], "Ge5": [5.79, 4.67, 8.51], "Ge7": [3.58, 9.03, 7.2], "Ge8": [0.88, 7.28, 3.24], "Ge9": [10.55, 8.28, 7.43], "Ge11": [5.82, 5.85, 5.64], "Ge17": [5.71, 9.19, 9.59], "Ge18": [10.98, 4.53, 6.37], "Ge22": [6.19, 1.91, 7.26], "Ge24": [11.07, 1.9, 1.11], "Ge25": [1.59, 6.72, 6.27], "Ge26": [7.58, 7.17, 7.9], "Ge27": [8.1, 2.96, 2.28], "Ge29": [9.87, 11.72, 0.78], "Ge31": [5.01, 8.51, 4.48], "Ge33": [0.62, 2.91, 9.22], "O37": [0.49, 11.05, 8.61], "O38": [10.72, 7.51, 3.49], "O40": [8.69, 11.17, 12.33], "O42": [-0.3, 2.84, 6.08], "O43": [2.13, 9.94, 10.75], "O44": [10.27, 1.28, 12.49], "O45": [4.16, 9.12, 8.83], "O47": [0.24, 7.8, 6.63], "O48": [9.3, 7.15, 7.85], "O50": [4.46, 1.81, 7.29], "O51": [8.38, 3.15, 4.02], "O52": [0.5, 2.98, 10.98], "O53": [8.79, 9.53, 2.67], "O56": [5.69, 8.25, 11.05], "O58": [1.41, 5.07, 6.55], "O59": [-0.17, 4.26, 8.57], "O60": [11.1, 10.9, 1.68], "O62": [11.34, 8.48, 8.99], "O63": [5.05, 5.02, 6.96], "O64": [6.43, 4.57, 4.57], "O68": [9.68, 2.89, 1.54], "O69": [6.97, 8.69, 8.51], "O70": [6.94, 5.91, 8.94], "O71": [2.96, 7.43, 7.09], "O73": [4.83, 9.28, 6.03], "O75": [0.11, 1.02, 2.9], "O76": [1.94, 7.01, 4.56], "O77": [6.67, 8.76, 4.09], "O79": [2.47, 10.32, 6.81], "O80": [0.99, 2.94, 1.0], "O81": [6.64, 2.28, 5.59], "O83": [2.35, 2.7, 8.89], "O85": [6.56, 3.1, 8.48], "O86": [8.12, 4.15, 6.37], "O88": [9.75, 9.67, 6.73], "O91": [6.99, 6.97, 6.27], "O94": [1.35, 8.76, 2.48], "O96": [2.89, 10.15, 0.81], "O98": [3.31, 8.03, 12.62], "O102": [2.96, 12.22, 8.92], "O103": [5.96, 10.86, 10.06], "O106": [-0.09, 1.42, 8.59], "P108": [7.46, 3.57, 5.2]}}]}